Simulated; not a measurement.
{"formula": "Ba6Nb5S17", "space_group": "P1", "property": "altermagnetism and spin splitting", "method": {"name": "r²SCAN+rVV10", "program": "dft", "known_error": "Its classing of a given order agreed with a second analysis for all 137 antiferromagnets in our tests, so it is as sure as the calculated order and structure."}, "notes": ["These values belong to the calculated collinear order, which may well not be the real one, and another order would have others.", "The remaining notes are on the crystal's structure and ground state.", "r²SCAN+rVV10 can choose the wrong magnetic order, or give one to a crystal that really has none."], "caution": "The crystal's structure or ground state is in some doubt; see the notes after the results.", "structure": {"cell": {"a": 8.772, "b": 8.949, "c": 8.915, "alpha": 83.53, "beta": 82.62, "gamma": 84.69}, "sites": [["Ba", "1a", 0, 0, 0], ["Ba", "1a", 0.1486, 0.8399, 0.5011], ["Ba", "1a", 0.3308, 0.3667, 0.331], ["Ba", "1a", 0.494, 0.175, 0.8656], ["Ba", "1a", 0.6635, 0.6719, 0.6834], ["Ba", "1a", 0.8201, 0.519, 0.178], ["Nb", "1a", 0.0838, 0.4223, 0.7559], ["Nb", "1a", 0.2454, 0.6074, 0.9166], ["Nb", "1a", 0.4342, 0.7804, 0.118], ["Nb", "1a", 0.7703, 0.0938, 0.3866], ["Nb", "1a", 0.9028, 0.2568, 0.5981], ["S", "1a", 0.0051, 0.1944, 0.3319], ["S", "1a", 0.1616, 0.3425, 0.0069], ["S", "1a", 0.1564, 0.6768, 0.1708], ["S", "1a", 0.1719, 0.173, 0.6564], ["S", "1a", 0.3074, 0.0102, 0.1761], ["S", "1a", 0.3367, 0.8517, 0.8208], ["S", "1a", 0.3368, 0.5097, 0.6668], ["S", "1a", 0.494, 0.6827, 0.3541], ["S", "1a", 0.498, 0.5222, 0.0068], ["S", "1a", 0.643, 0.1889, 0.1839], ["S", "1a", 0.642, 0.3196, 0.519], ["S", "1a", 0.6676, 0.8534, 0.0056], ["S", "1a", 0.8039, 0.0047, 0.6632], ["S", "1a", 0.8262, 0.3257, 0.8549], ["S", "1a", 0.8303, 0.8468, 0.3404], ["S", "1a", 0.9847, 0.6752, 0.8395], ["S", "1a", 0.9811, 0.5141, 0.5091]], "relaxed_in": "r²SCAN+rVV10", "starting_structure": "a calculated one from the Materials Project"}, "values": {"is_altermagnet": false, "largest_spin_moment_within_a_sphere_μB": 0.19}, "ground_state": {"method": "r²SCAN+rVV10", "program": "dft", "energy_above_hull_meV_per_atom": 24, "magnetic_order": "antiferromagnetic", "kind_of_order_is_decided_in_this_method": false}, "notes_on_the_results": {"notes": ["In the calculated order, spins are opposed in all of the Nb2–Nb2 pairs at 8.77 Å and in all at 8.91 Å. An element's sites are numbered as they come in the structure. The real crystal's pattern can be another.", "It isn't an altermagnet, since a translation takes one spin's atoms to the other's, which makes the two spins' bands the same at every k-point. None of the orders that were searched is one.", "The remaining notes are on the crystal's structure and ground state.", "In r²SCAN+rVV10, a gap as narrow as this crystal's is often half the real one, or less."]}}